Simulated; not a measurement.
{"formula": "Zr3RhPt2ZnAl2", "space_group": "Amm2", "property": "orbital make-up of the electronic states", "method": {"name": "r²SCAN, with Löwdin's projections of the states", "program": "our DFT code", "known_error": "In our tests on 61 crystals, our DFT code and VASP agreed within 0.05 eV on a centre and 1 point on a share nine times in ten, but another choice of orbitals often changes a share by 10 to 60% of itself, and typically moves a centre by 0.1 eV, or by 0.3 for an early metal's d and 0.7 for a metal's p."}, "notes": ["Our DFT code projects the states on free atoms' orbitals, made orthogonal by Löwdin's method, and our own script averages over energy, so counts and shares are approximate.", "A shell's centre is the mean energy of the middle 80% of its filled states, over all its element's atoms, and its marks are the means around their 10% and 90% points. Its count includes its share of the bonds, so a formally empty shell has one too.", "In our tests against measurement (in arXiv:1505.05245 and arXiv:2007.11150), r²SCAN put the d states of Zn and Cd 1.6 to 3.2 eV too high.", "Energies are from the Fermi level, and states are counted down to −12 eV, or −17 for Zr 4d, Zn 3d and Al 3p. A shell may have gaps between its marks, so its centre is a mean and needn't be a level. Weight in a distant band can pull a mark far out, and the centre too.", "Densities of states are of both spins, and are converged to about 5%, except beside narrow peaks and in dips. Those at the Fermi level are averaged over about 0.1 eV, so beside a steep edge they take in its tail.", "The rest of the states lies in shells that aren't named, such as most elements' outer s, or in no orbital, as between the atoms. Most metals' empty p shells aren't projected on, so their neighbours' counts and shares take in part of that weight.", "These states are calculated without spin–orbit coupling, which would split Pt 5d."], "structure": {"cell": {"a": 3.589, "b": 12.202, "c": 7.172}, "sites": [["Zr", "2a", 0, 0, 0], ["Zr", "4d", 0, 0.1977, 0.3887], ["Rh", "2a", 0, 0, 0.5975], ["Pt", "4e", 0.5, 0.17, 0.0868], ["Zn", "2b", 0.5, 0, 0.3295], ["Al", "4e", 0.5, 0.1252, 0.7205]], "relaxed_in": "r²SCAN", "starting_structure": "a calculated one from the Open Quantum Materials Database"}, "values": {"filled_shells": {"Zr 4d": {"electrons_per_atom": 3.0, "centre_eV": -2.6, "lower_mark_eV": -5.7, "upper_mark_eV": -0.3}, "Rh 4d": {"electrons_per_atom": 8.5, "centre_eV": -2.87, "lower_mark_eV": -4.5, "upper_mark_eV": -1.3}, "Pt 5d": {"electrons_per_atom": 8.9, "centre_eV": -4.2, "lower_mark_eV": -5.3, "upper_mark_eV": -2.8}, "Zn 3d": {"electrons_per_atom": 9.9, "centre_eV": -7.23, "lower_mark_eV": -7.3, "upper_mark_eV": -6.8}, "Al 3p": {"electrons_per_atom": 2.3, "centre_eV": -3.08, "lower_mark_eV": -6.2, "upper_mark_eV": -0.4}}, "states_at_the_fermi_level_per_eV_per_atom": 0.59, "mean_states_per_eV_per_atom_in_ranges_from_the_fermi_level": {"−1.5 to 0 eV": 0.61, "−0.3 to 0 eV": 0.61, "0 to 0.3 eV": 0.55, "0 to 1.5 eV": 0.58}, "shares_at_the_fermi_level_percent": {"Zr 4d": 48, "Al 3p": 19, "Rh 4d": 8, "Pt 5d": 7, "the rest": 18}, "states_at_the_fermi_level_per_eV_per_atom_of_its_element": {"Zr 4d": 0.84, "Rh 4d": 0.44, "Pt 5d": 0.19, "Zn 3d": 0.01, "Al 3p": 0.49}}, "ground_state": {"method": "r²SCAN", "program": "our DFT code", "energy_above_hull_meV_per_atom": 15, "magnetic_order": "none"}, "notes_on_the_results": {"notes": ["Within 1.5 eV of the Fermi level the density of states, per eV and atom and averaged over about 0.1 eV, is highest (1.09) at the upper end of that range. Within 1.5 eV of the Fermi level it is lowest (0.34) at +0.45 eV."]}, "run_times": {"this_property": ["Our DFT code, r²SCAN single point with density of states (9 atoms, 360 k-points, 2,178-point k-mesh for the density of states): 41 s on 16 vCPUs (AMD EPYC)."]}}